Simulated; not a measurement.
{"formula": "Cs3RbH4", "space_group": "I4/mmm", "property": "orbital make-up of the electronic states", "method": {"name": "r²SCAN+rVV10, with Löwdin's projections of the states", "program": "our DFT code", "known_error": "In our tests on 61 crystals, our DFT code and VASP agreed within 0.05 eV on a centre and 1 point on a share nine times in ten, but another choice of orbitals often changes a share by 10 to 60% of itself, and typically moves a centre by 0.1 eV, or by 0.3 for an early metal's d and 0.7 for a metal's p."}, "notes": ["Our DFT code projects the states on free atoms' orbitals, made orthogonal by Löwdin's method, and our own script averages over energy, so counts and shares are approximate.", "A shell's centre is the mean energy of the middle 80% of its filled states, over all its element's atoms, and its marks are the means around their 10% and 90% points. Its count includes its share of the bonds, so a formally empty shell has one too.", "Energies are from the valence-band top, and states are counted down to −12 eV, or −17 for Cs 5p and Rb 4p. A shell may have gaps between its marks, so its centre is a mean and needn't be a level. Weight in a distant band can pull a mark far out, and the centre too.", "The shares of the highest filled and the lowest empty state are means over any states that are degenerate with them. Those within 0.3 eV can differ, since a flatter band nearby can outweigh that state.", "The empty d shell of Cs isn't projected on, so the other atoms' shares take in part of that weight.", "These states are calculated without spin–orbit coupling, which would split Cs 5p and Rb 4p.", "The remaining notes are on the crystal's structure and ground state.", "The gap in r²SCAN+rVV10 is typically 20 to 30% too narrow, by our tests."], "caution": "Some of these results are doubtful; see the notes after them.", "structure": {"cell": {"a": 6.217, "c": 12.435}, "sites": [["Cs", "2a", 0, 0, 0], ["Cs", "4d", 0, 0.5, 0.25], ["Rb", "2b", 0, 0, 0.5], ["H", "4c", 0, 0.5, 0], ["H", "4e", 0, 0, 0.2613]], "relaxed_in": "r²SCAN+rVV10", "starting_structure": "a calculated one from the Alexandria database"}, "values": {"filled_shells": {"Cs 5p": {"electrons_per_atom": 6.0, "centre_eV": -8.38, "lower_mark_eV": -8.7, "upper_mark_eV": -8.1}, "Rb 4p": {"electrons_per_atom": 6.0, "centre_eV": -11.01, "lower_mark_eV": -11.0, "upper_mark_eV": -11.0}, "H 1s": {"electrons_per_atom": 1.6, "centre_eV": -0.69, "lower_mark_eV": -1.3, "upper_mark_eV": -0.3}}, "shares_within_0.3_eV_of_the_valence_band_top_percent": {"H 1s": 88, "the rest": 12}, "shares_within_0.3_eV_of_the_conduction_band_bottom_percent": {"H 1s": 3, "the rest": 97}, "shares_of_the_highest_filled_state_percent": {"H 1s": 93, "the rest": 7}, "shares_of_the_lowest_empty_state_percent": {"H 1s": 1, "the rest": 99}}, "ground_state": {"method": "r²SCAN+rVV10", "program": "our DFT code", "energy_above_hull_meV_per_atom": 11, "magnetic_order": "none"}, "notes_on_the_results": {"notes": ["The highest energy at which Cs 5p holds most of the states is −8.04 eV, and the next band begins 6.20 eV above that. The highest energy at which Rb 4p holds most of the states is −10.94 eV, and the next band begins 2.00 eV above that.", "The rest of the states lies in shells that aren't named, such as most elements' outer s, or in no orbital, as between the atoms. At the conduction-band bottom it is so large that the named shells are a poor description. Most metals' empty p shells aren't projected on, so their neighbours' counts and shares take in part of that weight."]}, "run_times": {"this_property": ["Our DFT code, r²SCAN+rVV10 single point with density of states (8 atoms, 5×5×5 k-mesh, 10×10×10 k-mesh for the density of states): 10 s on 16 vCPUs (AMD EPYC)."]}}